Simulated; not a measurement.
{"formula": "BaCu4S3", "space_group": "Cmcm", "property": "Seebeck coefficient against doping and temperature", "of": {"carriers": "holes"}, "method": {"name": "Boltzmann equation at a constant relaxation time, on r²SCAN's bands with spin–orbit coupling", "program": "The DFT code and BoltzTraP2 26.3.1", "known_error": "In our tests on 18 doped crystals with gaps under 1 eV in r²SCAN, it missed 76 measured coefficients by 24 μV/K in the median, and nine in ten by under 100. Our checks add no k-points between the lines that a note describes, so a value can occasionally be off by several times what they show, above all where many bands cross near an edge, as in a supercell."}, "notes": ["The undoped values hang on the gap, and the coefficient above all on the assumption that electrons and holes have the same relaxation time.", "Each mass is that of one parabolic band with as many holes and the same conductivity or Seebeck coefficient. Those are of the holes alone, and count the undoped crystal's own among them.", "The values without an axis are for grains of all orientations side by side.", "While one sign of carrier conducts, the coefficient depends on how the relaxation time changes with energy, and not on its length. The second set of values has scattering in proportion to the density of states, which in doped crystals missed measurements by more, nearly always falling short, and sometimes had the wrong sign.", "The highest power factor is sought among the dopings of 10¹⁷ to 10²¹ per cm³ that give the coefficient the carriers' own sign, and leave the Fermi level within 0.5 eV of the gap.", "Doping only moves the Fermi level in the static crystal's bands, which is crude at 10²¹ per cm³. Phonon drag and polarons are left out, and whether the crystal can be so doped or so heated isn't calculated.", "The remaining notes are on the crystal's structure and ground state.", "r²SCAN puts Cu's and Ag's filled d levels too high, so such a compound's gap is typically 0.6 to 1.1 eV too narrow, and can close."], "caution": "Some of these results are doubtful; see the notes after them.", "structure": {"cell": {"a": 3.93, "b": 14.476, "c": 10.099}, "sites": [["Ba", "4c", 0, 0.2544, 0.25], ["Cu", "8f", 0, 0.092, 0.5218], ["Cu", "8f", 0, 0.5026, 0.1267], ["S", "4c", 0, 0.9422, 0.25], ["S", "8f", 0, 0.3504, 0.5513]], "relaxed_in": "r²SCAN", "starting_structure": "a measured one from the Crystallography Open Database"}, "values": {"net_doping_per_cm3": [1e+18, 1e+19, 1e+20, 1e+21], "seebeck_coefficient_microvolt_per_K": {"300 K": [384, 267, 104, 27], "600 K": [1, 209, 175, 58], "900 K": [-19, 45, 204, 90]}, "seebeck_coefficient_with_scattering_by_density_of_states_microvolt_per_K": {"300 K": [null, 215, 63, -6], "600 K": [-158, -2, 112, -3], "900 K": [-129, -109, 82, 10]}, "seebeck_coefficient_by_axis_microvolt_per_K": {"a": {"300 K": [433, 267, 104, 30], "600 K": [207, 298, 178, 62], "900 K": [166, 213, 224, 93]}, "b": {"300 K": [298, 265, 101, -10], "600 K": [-150, 71, 155, 7], "900 K": [-149, -110, 134, 37]}, "c": {"300 K": [null, 269, 109, null], "600 K": [-222, -36, 172, 52], "900 K": [-198, -173, 128, 90]}}, "conductivity_over_relaxation_time_1e18_per_ohm_m_s": {"300 K": [0.062, 0.55, 5.0, 31], "600 K": [0.53, 0.69, 4.5, 29], "900 K": [1.7, 1.7, 4.1, 26]}, "conductivity_over_relaxation_time_by_axis_1e18_per_ohm_m_s": {"a": {"300 K": [0.14, 1.3, 12, 77], "600 K": [0.79, 1.4, 11, 73], "900 K": [2.4, 2.8, 9.8, 66]}, "b": {"300 K": [0.018, 0.15, 1.3, 3.9], "600 K": [0.25, 0.22, 1.1, 4.0], "900 K": [0.8, 0.7, 0.99, 3.8]}, "c": {"300 K": [0.026, 0.18, 1.7, null], "600 K": [0.56, 0.4, 1.6, 10], "900 K": [1.9, 1.6, 1.7, 9.3]}}, "undoped_seebeck_coefficient_microvolt_per_K": {"300 K": -59, "600 K": -31, "900 K": -26}, "undoped_seebeck_coefficient_with_scattering_by_density_of_states_microvolt_per_K": {"300 K": -279, "600 K": -168, "900 K": -131}, "undoped_seebeck_coefficient_by_axis_microvolt_per_K": {"a": {"300 K": null, "600 K": 181, "900 K": 160}, "b": {"300 K": -249, "600 K": -170, "900 K": -152}, "c": {"300 K": null, "600 K": -233, "900 K": -200}}, "undoped_conductivity_over_relaxation_time_1e18_per_ohm_m_s": {"300 K": 0.033, "600 K": 0.54, "900 K": 1.7}, "undoped_conductivity_over_relaxation_time_by_axis_1e18_per_ohm_m_s": {"a": {"300 K": 0.045, "600 K": 0.75, "900 K": 2.4}, "b": {"300 K": 0.016, "600 K": 0.26, "900 K": 0.81}, "c": {"300 K": null, "600 K": 0.61, "900 K": 2.0}}, "undoped_carriers_of_each_sign_per_cm3": {"300 K": 2.3e+17, "600 K": 4.4e+18, "900 K": 1.6e+19}, "fermi_level_below_the_valence_band_top_eV": {"300 K": [-0.07, -0.01, 0.09, 0.34], "600 K": [-0.12, -0.08, 0.06, 0.32], "900 K": [-0.15, -0.13, 0.01, 0.29]}, "conductivity_mass_in_electron_masses": {"300 K": [0.51, 0.52, 0.56, 0.92], "600 K": [0.58, 0.59, 0.63, 0.97], "900 K": [0.69, 0.69, 0.72, 1.1]}, "seebeck_mass_in_electron_masses": {"300 K": [0.78, 0.79, 0.81, 0.91], "600 K": [0.82, 0.82, 0.84, 0.98], "900 K": [0.88, 0.88, 0.9, 1.1]}, "highest_power_factor_over_relaxation_time_1e10_W_per_m_K2_s": {"300 K": 5.6, "600 K": 14, "900 K": 24}, "doping_at_that_power_factor_per_cm3": {"300 K": 6e+19, "600 K": 2e+20, "900 K": 4e+20}, "seebeck_coefficient_at_that_power_factor_microvolt_per_K": {"300 K": 139, "600 K": 140, "900 K": 136}, "gap_of_these_bands_eV": 0.19}, "ground_state": {"method": "r²SCAN", "program": "dft", "energy_above_hull_meV_per_atom": 9, "magnetic_order": "none"}, "notes_on_the_results": {"notes": ["The undoped crystal's own electrons and holes change the coefficient by 10 μV/K or more up to 10¹⁸ per cm³ at 300 K, up to 10¹⁹ at 600 K and up to 10²⁰ at 900 K, and the second set's often at heavier doping and lower temperature too. Those values, of which some even have their sign reversed, hang on the gap, and on giving electrons and holes the same relaxation time. r²SCAN usually makes a gap too narrow. HSE06 gives these bands a gap of 0.88 eV.", "The bands have a gap of 0.19 eV, against a gap of 0.19 eV without spin–orbit coupling.", "Within 0.3 eV of their top, the valence bands have maxima at Γ (one valley).", "The sums count the calculated bands' states within 1.2 eV of the band edges, with BoltzTraP2's limit on the Fermi function's argument (fd._FD_XMAX) set to 60. For the second set, our script finds the mean squared velocity at each energy in bins of 0.005 meV, on up to eight randomly shifted k-meshes.", "BoltzTraP2 interpolated the bands from 362 k-points that symmetry leaves distinct, and misses further points near the edges by about 1 meV. The crystal's lattice planes lie up to 10.1 Å apart, so each k-point near a band edge was put on a line of 12 across the zone, at right angles to those planes. As a check, the sums were repeated with lines of half as many, and with a Fourier series that is smoother from one line to the next, and on a coarser mesh of the interpolated bands, each time with other random shifts. That changes the given tables of Seebeck coefficients and conductivities by 5% or less, with a coefficient's size taken as at least 86 μV/K and at most 500. Any that it changes by over 5%, or doesn't give, is null, as is an axis's coefficient wherever its conductivity is. So is any mass or power factor that rests on one, or itself changes by over 10%, or whose best doping isn't settled."]}, "run_times": {"this_property": ["r²SCAN+SOC single point with band energies, 5 runs (16 atoms, 81 k-points): from 33 s (bands at 34 k-points) to 2.6 min (bands at 106 k-points) on 16 vCPUs, summing to 7.1 min.", "BoltzTraP2, band interpolation and Boltzmann transport, 4 runs (16 atoms, 11 bands): from 8 s to 19 s (both of those: 362 irreducible k-points) on 4 vCPUs (AMD EPYC), summing to 48 s.", "BoltzTraP2, band interpolation and search for valleys (16 atoms, 11 bands, 155 irreducible k-points): 2 s on 4 vCPUs (AMD EPYC).", "Together these used 1.9 vCPU-hours."]}}